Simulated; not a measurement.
{"formula": "CaScH5", "space_group": "C2/c", "property": "relaxed structure and formation energy", "method": {"name": "r²SCAN", "program": "dft", "known_error": "On compounds other than oxides and halides in our tests, it missed measured formation enthalpies by 0.06 eV per atom and volumes by 1.6% on average. Its competing phases and elements may have used any of our builds. Put on one zero, their energies agreed within 0.13 meV per atom in nine of ten, but about one magnetic run in fifty ended in another state."}, "notes": ["A learned potential took the relaxation's first steps, and DFT finished it. No distortion of lower symmetry was looked for, except any that an order of spins or orbitals brings, so the crystal may be unstable against one.", "The hull is built from a list of measured and predicted phases of these elements, in the same method. Most of those were relaxed by a learned potential and then loosely by DFT, which in a few left the potential's cell as it was.", "In our tests the cohesive energies of 22 transition metals missed by 0.4 eV per atom on average, and a compound carries its elements' errors in proportion.", "The formation energy leaves out zero-point energy, which matters with so much hydrogen.", "A label such as H1 counts that element's sites, in the structure's order.", "The formation energy is relative to fcc Ca, hcp Sc (ferromagnetic in r²SCAN, unlike the real metal; the moments lower that metal by about 40 meV per Sc atom) and H₂ molecules.", "Our list of phases has no other structure of this formula, so none was compared.", "The gap in r²SCAN is typically 20 to 30% too narrow, by our tests."], "structure": {"cell": {"a": 3.888, "b": 14.187, "c": 5.082, "beta": 92.62}, "sites": [["Ca", "4e", 0, 0.1741, 0.25], ["Sc", "4e", 0, 0.4254, 0.25], ["H", "4e", 0, 0.8739, 0.25], ["H", "8f", 0.0036, 0.3141, 0.0073], ["H", "8f", 0.229, 0.463, 0.5953]], "relaxed_in": "r²SCAN", "before_relaxation": {"source": "a calculated one, made by putting other elements into a structure from the Materials Project or the Crystallography Open Database and relaxing it with the learned potential PET-OMat", "space_group": "C2/c", "cell": {"a": 3.896, "b": 14.269, "c": 5.087, "beta": 92.61}, "sites": [["Ca", "4e", 0, 0.1742, 0.25], ["Sc", "4e", 0, 0.4257, 0.25], ["H", "4e", 0, 0.8738, 0.25], ["H", "8f", 0.0034, 0.314, 0.008], ["H", "8f", 0.229, 0.4632, 0.5952]]}}, "values": {"formation_energy_eV_per_atom": -0.599, "energy_above_hull_meV_per_atom": 34, "cohesive_energy_eV_per_atom": 3.14, "band_gap_eV": 1.46, "gap_is_direct": false, "least_direct_gap_eV": 2.37, "density_g_per_cm3": 2.14, "volume_Å3_per_atom": 10.0, "magnetic_order": "none", "dimensions_of_bonding": 3, "is_polar": false, "nearest_neighbours_Å": {"Sc–H": 1.99, "Ca–H": 2.31}, "neighbours": {"Ca": "10 H at 2.31 to 2.63 Å", "Sc": "8 H (2 at 1.99, 4 at 2.00 and 2 at 2.08 Å) [ScH₈ square antiprism]", "H1": "2 Sc at 2.08 Å (139° apart) and 2 Ca at 2.63 Å", "H2": "1 Sc at 2.00 Å and 3 Ca (1 at 2.31, 1 at 2.34 and 1 at 2.39 Å)", "H3": "2 Sc at 1.99 and 2.00 Å (112° apart) and 1 Ca at 2.33 Å"}, "shortest_distances_of_other_pairs_Å": {"Sc–Sc": 3.31, "Ca–Sc": 3.43, "Ca–Ca": 3.8}, "lowest_mixture_of_other_formulas": [{"formula": "ScH3", "space_group": "P6_3cm", "share_of_atoms": 0.571, "formation_energy_eV_per_atom": -0.602, "structure_is_by_analogy": true}, {"formula": "CaH2", "space_group": "Pnma", "share_of_atoms": 0.429, "formation_energy_eV_per_atom": -0.673, "structure_is_from": "the Materials Project"}], "energy_above_that_mixture_meV_per_atom": 34}, "notes_on_the_results": {"notes": ["Through its 10 H, Ca shares faces with 2 Sc, edges with 6 Ca and 3 Sc, and corners with 2 Ca and 2 Sc. Through its 8 H, Sc shares faces with 2 Ca, edges with 3 Ca and 2 Sc, and corners with 2 Ca and 2 Sc.", "No moments survive from a start with parallel spins.", "The band gap is indirect, from Γ to a point near k = (0.52, 0, 0.06). The least direct gap lies at Γ. Here k is in the reciprocal axes of the conventional cell."]}, "run_times": {"relaxation_and_ground_state": ["The learned potential PET-MAD, first guess at the structure, which DFT may not use (14 atoms): 16 s on 4 vCPUs (Intel Xeon).", "r²SCAN single point, 2 runs (14 atoms): 9 s (72 k-points, spin-polarised) and 9 s (270 k-points) on 4 vCPUs.", "r²SCAN relaxation (14 atoms, 72 k-points, 6 steps): 6 s on 4 vCPUs (AMD EPYC 9R45).", "r²SCAN single point with band energies, 3 runs (14 atoms, 72 k-points): from 11 s (bands at 15 k-points) to 14 s (bands at 125 k-points) on 4 vCPUs (Intel Xeon), summing to 37 s.", "Together these used 5.1 vCPU-minutes."]}}